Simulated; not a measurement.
{"formula": "Sr2NiPt3Si4", "space_group": "P-4m2", "property": "optical response and colour of a metal", "method": {"name": "r²SCAN", "program": "dft", "known_error": "In our tests on 21 metals, its reflectance near 633 nm missed the measured one by 4 percentage points in the median, but by 19 to 28 in copper, TiN and AuAl₂, and in an earlier test by 38 in VN."}, "notes": ["The spectrum is that of independent particles, without local fields or spin–orbit coupling. The free electrons' damping isn't calculated, but taken as 0.1 eV. The transitions between bands are smeared by 0.1 eV, and their lifetimes, which would smooth peaks and dips, are left out.", "A reflectance is a flat surface's at normal incidence, and the colour is that of its mirror reflection in daylight. They and ε are means over polarisations. The film is free-standing and has that mean ε, and the sunlight is AM1.5G. The sphere is far smaller than the wavelength, and a value for a range is a mean over photon energy.", "The lowest plasmon is taken as the first energy at which ε₁ rises through zero with an ε₂ under 2, or under 5 if that zero is sharp. The strongest peak of energy loss can lie far higher. Over 8 eV ε₁ often grazes zero, so the plasmon can be many eV wide, and another zero could have counted. Its energy hasn't been tested against measurement."], "structure": {"cell": {"a": 4.247, "c": 9.926}, "sites": [["Sr", "2g", 0, 0.5, 0.2501], ["Ni", "1a", 0, 0, 0], ["Pt", "1b", 0.5, 0.5, 0], ["Pt", "2g", 0, 0.5, 0.6241], ["Si", "1c", 0.5, 0.5, 0.5], ["Si", "1d", 0, 0, 0.5], ["Si", "2g", 0, 0.5, 0.8804]], "relaxed_in": "r²SCAN", "starting_structure": "a calculated one from the Alexandria database"}, "values": {"unscreened_plasma_energy_of_free_electrons_eV": 4.67, "least_unscreened_plasma_energy_over_polarisations_eV": 2.83, "polarisation_of_plasmon_and_onset": "across c", "lowest_plasmon_eV": 16.23, "interband_onset_eV": null, "reflectance_percent": {"450 nm": 45, "550 nm": 60, "633 nm": 62, "650 nm": 63}, "permittivity_at_633_nm": {"ε1": -8.2, "ε2": 13}, "interband_ε2": {"0.5 eV": 60, "0.75 eV": 50, "1 eV": 40, "1.25 eV": 27, "1.5 eV": 20, "2 eV": 12, "3 eV": 8.2, "5 eV": 5.7}, "plasmonic_quality_−ε1/ε2_at_633_nm": 0.63, "colour_CIELAB": {"L*": 81, "a*": 0, "b*": 12, "C*": 12}, "sunlight_absorbed_by_an_opaque_piece_percent": 36, "daylight_through_a_10_nm_film_percent": 38, "width_of_hyperbolic_range_eV": 0.0, "absorption_of_a_small_sphere_in_water_um2_per_um3": {"400 to 700 nm": 28, "700 to 1350 nm": 5.2}, "mean_interband_ε2_from_800_to_2500_nm": 39}, "ground_state": {"method": "r²SCAN", "program": "dft", "energy_above_hull_meV_per_atom": 52, "magnetic_order": "none"}, "notes_on_the_results": {"notes": ["The free electrons' plasma energy is 4.67 eV (5.4 across c and 2.8 along c). The plasmon is given for light polarised across c, where the crystal conducts best. That polarisation's ε₁ first rises through zero at 3.80 eV, but with an ε₂ of 5.1 that is too damped to count as a plasmon. The lowest zero that is sharp, or has little loss, is the plasmon at 16.23 eV.", "Up to 8 eV, the mean ε₂ of the transitions between bands has a local peak of 7.1 at 6.0 eV. For light polarised across c, the ε₂ of the transitions between bands is already over 1 at 0.3 eV, the lowest energy that is looked at, so no onset is given. A clear window, in which it stays under 1 just above the plasmon, is looked for only where the plasmon lies under 5 eV.", "At 633 nm, by axis, ε is −5.9 + 14i across c and −13 + 12i along c. Depending on the polarisation, it reflects 58% across c and 71% along c, a contrast of 14 points by the unrounded values.", "Between 0.5 and 5 eV, a small sphere of it in water absorbs with its most prominent peak at 3.27 eV, where its cross-section for each volume is 53 μm² per μm³ and ε is −0.62 + 4.0i for the polarisation that absorbs most. The sphere's plasmon needs ε₁ near −3.5 and a small ε₂.", "From 6.11 eV to 7.12 eV, ε₁ is negative for one polarisation and positive for another, and that is the widest of several such stretches. But to count as hyperbolic it has to be larger in size than ε₂ in both, and no such range is 0.05 eV wide. Within that stretch it comes nearest at 6.92 eV, where ε is 0.76 + 5.6i across c and −0.65 + 4.8i along c."]}, "run_times": {"this_property": ["r²SCAN single point with independent-particle optics (10 atoms, 294 k-points, 147-point k-mesh for the optics, 141 bands, k·p interpolation between the k-points): 1.7 min on 4 vCPUs (AMD EPYC)."]}}